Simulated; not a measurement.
{"formula": "Pd5InP", "space_group": "P4/mmm", "property": "relaxed structure and formation energy", "method": {"name": "r²SCAN", "program": "dft", "known_error": "On alloys and other crystals with few anions or none in our tests, it missed measured formation enthalpies by 0.05 eV per atom and volumes by 1.5% on average."}, "notes": ["A learned potential took the relaxation's first steps, and DFT finished it. No distortion of lower symmetry was looked for, except any that an order of spins or orbitals brings, so the crystal may be unstable against one.", "The hull is built from a list of measured and predicted phases of these elements, in the same method. Most of those were relaxed by a learned potential and then loosely by DFT, which in a few left the potential's cell as it was.", "In our tests the cohesive energies of 22 transition metals missed by 0.4 eV per atom on average, and a compound carries its elements' errors in proportion.", "The states at the Fermi level are averaged over about 0.1 eV.", "A label such as Pd1 counts that element's sites, in the structure's order.", "Our list of phases has no other structure of this formula, so none was compared."], "structure": {"cell": {"a": 3.946, "c": 6.97}, "sites": [["Pd", "1a", 0, 0, 0], ["Pd", "4i", 0, 0.5, 0.299], ["In", "1c", 0.5, 0.5, 0], ["P", "1b", 0, 0, 0.5]], "relaxed_in": "r²SCAN", "before_relaxation": {"source": "a calculated one from the Materials Project", "space_group": "P4/mmm", "cell": {"a": 3.953, "c": 6.97}, "sites": [["Pd", "1a", 0, 0, 0], ["Pd", "4i", 0, 0.5, 0.2991], ["In", "1c", 0.5, 0.5, 0], ["P", "1b", 0, 0, 0.5]]}}, "values": {"formation_energy_eV_per_atom": -0.603, "energy_above_hull_meV_per_atom": 0, "cohesive_energy_eV_per_atom": 4.36, "band_gap_eV": 0.0, "states_at_fermi_level_per_eV_per_atom": 0.15, "unenhanced_sommerfeld_coefficient_mJ_per_K2_per_mol_of_atoms": 0.36, "density_g_per_cm3": 10.37, "volume_Å3_per_atom": 15.5, "magnetic_order": "none", "dimensions_of_bonding": 3, "is_polar": false, "nearest_neighbours_Å": {"Pd–P": 2.42, "Pd–In": 2.79}, "neighbours": {"Pd1": "4 In at 2.79 Å and 8 Pd at 2.87 Å [cuboctahedron]", "Pd2": "2 P at 2.42 Å (109° apart), 7 Pd (4 at 2.79, 1 at 2.80 and 2 at 2.87 Å) and 2 In at 2.87 Å", "In": "12 Pd (4 at 2.79 and 8 at 2.87 Å) [cuboctahedron]", "P": "8 Pd at 2.42 Å [PPd₈ cube]"}, "shortest_distances_of_other_pairs_Å": {"In–In": 3.95}, "lowest_mixture_of_other_formulas": [{"formula": "Pd7InP2", "space_group": "I4/mmm", "share_of_atoms": 0.714, "formation_energy_eV_per_atom": -0.552, "structure_is_from": "Alexandria"}, {"formula": "Pd3In", "space_group": "I4/mmm", "share_of_atoms": 0.286, "formation_energy_eV_per_atom": -0.503, "structure_is_from": "the Materials Project"}], "energy_above_that_mixture_meV_per_atom": -65}, "notes_on_the_results": {"notes": ["The formation energy is relative to fcc Pd (ferromagnetic in r²SCAN, unlike the real metal; the moments lower it by about 10 meV per atom), tetragonal In and black P (measured enthalpies start from red P or else from white P, which lies higher).", "The relaxed crystal is itself among the listed phases, one from the Materials Project, and the Materials Project or the COD lists a sample in its space group.", "No lower state came from starting with parallel spins."]}, "run_times": {"relaxation_and_ground_state": ["r²SCAN single point, 5 runs (7 atoms): from 3 s (294 k-points, light settings) to 19 s (294 k-points, spin-polarised, light settings) on 4 vCPUs, summing to 60 s.", "r²SCAN relaxation (7 atoms, 384 k-points, 5 steps): 45 s on 4 vCPUs (Intel Xeon).", "r²SCAN single point with band energies (7 atoms, 392 k-points, bands at 205 k-points): 29 s on 4 vCPUs (Intel Xeon).", "Together these used 8.9 vCPU-minutes."]}}